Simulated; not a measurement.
{"formula": "CaSb", "space_group": "P6_3/mmc", "property": "relaxed structure and formation energy", "method": {"name": "r²SCAN+rVV10", "program": "dft"}, "notes": ["A learned potential took the relaxation's first steps, and DFT finished it. No distortion of lower symmetry was looked for, except any that an order of spins or orbitals brings, so the crystal may be unstable against one.", "The values with spin–orbit coupling rest on a further run, with no atom moved. All the others leave it out.", "The hull is built from a list of measured and predicted phases of these elements, in the same method. Most of those were relaxed by a learned potential and then loosely by DFT, which in a few left the potential's cell as it was.", "The states at the Fermi level are averaged over about 0.1 eV.", "The formation energy is relative to fcc Ca and rhombohedral Sb."], "values": {"formation_energy_eV_per_atom": -1.086, "energy_above_hull_meV_per_atom": 0, "cohesive_energy_eV_per_atom": 3.59, "band_gap_eV": 0.0, "states_at_fermi_level_per_eV_per_atom": 0.28, "unenhanced_sommerfeld_coefficient_mJ_per_K2_per_mol_of_atoms": 0.67, "density_g_per_cm3": 4.2, "volume_Å3_per_atom": 32.01, "magnetic_order": "none", "formation_energy_with_spin_orbit_eV_per_atom": -1.088, "band_gap_with_spin_orbit_eV": 0.0, "states_at_fermi_level_with_spin_orbit_per_eV_per_atom": 0.3, "dimensions_of_bonding": 3, "is_polar": false, "nearest_neighbours_Å": {"Sb–Sb": 3.16, "Ca–Sb": 3.21}, "neighbours": {"Ca": "6 Sb at 3.21 Å", "Sb": "2 Sb at 3.16 Å and 6 Ca at 3.21 Å"}, "lowest_mixture_of_other_formulas": [{"formula": "Ca11Sb10", "space_group": "I4/mmm", "share_of_atoms": 0.808, "formation_energy_eV_per_atom": -1.126, "structure_is_from": "the Materials Project"}, {"formula": "Ca2Sb3", "space_group": "Pnna", "share_of_atoms": 0.192, "formation_energy_eV_per_atom": -0.874, "structure_is_by_analogy": true}], "energy_above_that_mixture_meV_per_atom": -9}, "structure": {"cell": {"a": 4.84, "c": 6.312}, "sites": [["Ca", "2c", "1/3", "2/3", 0.25], ["Sb", "2a", 0, 0, 0]], "relaxed_in": "r²SCAN+rVV10", "before_relaxation": {"source": "a calculated one, made by putting other elements into a structure from the Materials Project or the Crystallography Open Database and relaxing it with the learned potential PET-OMat", "space_group": "P6_3/mmc", "cell": {"a": 4.789, "c": 6.651}, "sites": [["Ca", "2c", "1/3", "2/3", 0.25], ["Sb", "2a", 0, 0, 0]]}}, "notes_on_the_results": {"notes": ["Another structure of this formula, one built by analogy with a form of CaAs, in space group P-62m, lies 4 meV per atom below the crystal, which counts as a tie, and has nearly the same volume.", "No moments survive from a start with parallel spins. The first, coarse run had moments, which died in the relaxation.", "Its electrons could fill whole bands, but these overlap the next by at least 0.92 eV."], "on_the_method": {"known_error": "On compounds with a large volume per atom in our tests, it missed measured formation enthalpies by 0.06 eV per atom and volumes by 1.7% on average. Its competing phases and elements may have used any of our builds. Put on one zero, their energies agreed within 0.13 meV per atom in nine of ten, but about one magnetic run in fifty ended in another state."}}, "run_times": {"relaxation_and_ground_state": ["r²SCAN+rVV10 single point, 3 runs (4 atoms): from 5 s (384 k-points, light settings) to 8 s (100 k-points, spin-polarised) on 4 vCPUs (AMD EPYC), summing to 20 s.", "r²SCAN+rVV10 relaxation, 3 runs (4 atoms): from 6 s (384 k-points, spin-polarised, 4 steps) to 10 s (2,156 k-points, 5 steps) on 16 vCPUs (AMD EPYC), summing to 23 s.", "r²SCAN+rVV10 single point with band energies (4 atoms, 448 k-points, bands at 162 k-points): 9 s on 4 vCPUs (AMD EPYC).", "r²SCAN+rVV10 single point with density of states (4 atoms, 1,296 k-points): 12 s on 4 vCPUs (AMD EPYC).", "r²SCAN+rVV10+SOC single point with density of states (4 atoms, 1,296 k-points): 16 s on 16 vCPUs (AMD EPYC).", "Together these used 13 vCPU-minutes."]}}